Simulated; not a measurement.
{"formula": "Cs2BaSn2Se4", "space_group": "C2/m", "property": "orbital make-up of the electronic states", "method": {"name": "r²SCAN+rVV10, with Löwdin's projections of the states", "program": "our DFT code", "known_error": "In our tests on 61 crystals, our DFT code and VASP agreed within 0.05 eV on a centre and 1 point on a share nine times in ten, but another choice of orbitals often changes a share by 10 to 60% of itself, and typically moves a centre by 0.1 eV, or by 0.3 for an early metal's d and 0.7 for a metal's p."}, "notes": ["Our DFT code projects the states on free atoms' orbitals, made orthogonal by Löwdin's method, and our own script averages over energy, so counts and shares are approximate.", "A shell's centre is the mean energy of the middle 80% of its filled states, over all its element's atoms, and its marks are the means around their 10% and 90% points. Its count includes its share of the bonds, so a formally empty shell has one too.", "Energies are from the valence-band top, and states are counted down to −17 eV. A shell may have gaps between its marks, so its centre is a mean and needn't be a level. Weight in a distant band can pull a mark far out, and the centre too.", "The shares of the highest filled and the lowest empty state are means over any states that are degenerate with them. Those within 0.3 eV can differ, since a flatter band nearby can outweigh that state.", "The rest of the states lies in shells that aren't named, such as most elements' outer s, or in no orbital, as between the atoms. Most metals' empty p shells aren't projected on, so their neighbours' counts and shares take in part of that weight.", "The empty d shell of Ba is projected on for the shares, and not for the counts.", "The empty d shell of Cs isn't projected on, so the other atoms' shares take in part of that weight.", "The d shell of Ba is wide enough to take in part of the neighbours' states, so its weight in the filled states can be too high.", "These states are calculated without spin–orbit coupling, which would split Ba 5p, Cs 5p, Se 4p and Sn 5p."], "caution": "The crystal's structure or ground state is in some doubt; see the notes after the results.", "values": {"filled_shells": {"Cs 5p": {"electrons_per_atom": 6.0, "centre_eV": -9.09, "lower_mark_eV": -9.4, "upper_mark_eV": -8.8}, "Ba 5p": {"electrons_per_atom": 6.0, "centre_eV": -12.98, "lower_mark_eV": -13.7, "upper_mark_eV": -12.0}, "Sn 5s": {"electrons_per_atom": 1.7, "centre_eV": -6.25, "lower_mark_eV": -10.0, "upper_mark_eV": -0.8}, "Sn 5p": {"electrons_per_atom": 2.1, "centre_eV": null, "lower_mark_eV": null, "upper_mark_eV": -1.3}, "Se 4p": {"electrons_per_atom": 4.9, "centre_eV": -2.2, "lower_mark_eV": -4.3, "upper_mark_eV": -1.1}}, "shares_within_0.3_eV_of_the_valence_band_top_percent": {"Se 4p": 54, "Sn 5s": 28, "Sn 5p": 9, "Ba 5d": 3, "the rest": 6}, "shares_within_0.3_eV_of_the_conduction_band_bottom_percent": {"Sn 5p": 52, "Se 4p": 17, "Sn 5s": 10, "Ba 5d": 2, "the rest": 19}, "shares_of_the_highest_filled_state_percent": {"Se 4p": 59, "Sn 5s": 28, "Sn 5p": 7, "Ba 5d": 1, "the rest": 5}, "shares_of_the_lowest_empty_state_percent": {"Sn 5p": 52, "Se 4p": 11, "Sn 5s": 9, "Ba 5d": 3, "the rest": 25}}, "structure": {"cell": {"a": 18.639, "b": 4.282, "c": 9.143, "beta": 118.42}, "sites": [["Cs", "4i", 0.1165, 0, 0.54], ["Ba", "2a", 0, 0, 0], ["Sn", "4i", 0.3014, 0, 0.9501], ["Se", "4i", 0.1929, 0, 0.243], ["Se", "4i", 0.449, 0, 0.2055]], "relaxed_in": "r²SCAN+rVV10", "starting_structure": "a calculated one from the Alexandria database"}, "ground_state": {"method": "r²SCAN+rVV10", "program": "our DFT code", "energy_above_hull_meV_per_atom": 30, "magnetic_order": "none"}, "notes_on_the_results": {"notes": ["Part of Sn 5p lies far down, among the s bands, which pull its lower mark down to −11.4 eV, and can pull its centre too, which comes out at −3.77 eV, so neither is given as a value.", "The highest energy at which Cs 5p holds most of the states is −8.75 eV, and the next band begins 1.10 eV above that. The highest energy at which Ba 5p holds most of the states is −12.85 eV, with no empty range between that and the next filled states.", "The remaining notes are on the crystal's structure and ground state.", "At its size, the gap in r²SCAN+rVV10 is typically 20 to 40% too narrow, by our tests, and can be under half the real one."]}, "run_times": {"this_property": ["Our DFT code, r²SCAN+rVV10 single point with density of states, 2 runs (9 atoms, 196 k-points, 1,372-point k-mesh for the density of states): 86 s to 1.8 min each on 16 vCPUs (Intel Xeon).", "Of these, the runs added for the analysis of the shells (methods run: r²SCAN+rVV10) used 23 vCPU-minutes.", "Of these, the runs added for the analysis of the band edges (methods run: r²SCAN+rVV10) used 29 vCPU-minutes.", "A calculation may also rest on runs that weren't added for it."]}}